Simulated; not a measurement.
{"formula": "Mg5TeSe4", "space_group": "I-4m2", "property": "surface energy and band edges", "of": {"face": "(0 0 1)", "termination": "half a plane of Te, with Mg at 1.72 Å beneath it as cut"}, "method": {"name": "r²SCAN+rVV10 on a slab, with HSE06 for the band edges that are marked so", "program": "dft", "known_error": "In our tests on ten faces, ionisation energies were on average 0.4 eV off in HSE06 and 0.8 in r²SCAN, and up to 1.1 and 1.7 too low (MgO), and seven faces' affinities 0.3 and 0.4 eV off on average, and up to 0.9 and 1.2; the surface energy is untested."}, "notes": ["The band edges are the crystal's own, and leave out the face's states in the gap.", "The cut leaves half of one plane on each side, and a face that ends in a whole plane can have very different values.", "The cut breaks 10.9 Mg–Te (2.75 Å) bonds per nm², for the two new faces together.", "The slab is bare and stoichiometric. A learned potential (PET-OMat) chose its cut and starting positions, from which r²SCAN+rVV10 relaxed it, with its middle held. A reconstruction may have been missed.", "The values leave out spin–orbit coupling.", "The remaining notes are on the crystal's structure and ground state.", "The gap in r²SCAN+rVV10 is typically 20 to 30% too narrow, by our tests."], "values": {"surface_energy_J_per_m2": 0.93, "ionisation_energy_eV": 7.21, "electron_affinity_eV": 4.72, "ionisation_energy_hse06_eV": 7.48, "electron_affinity_hse06_eV": 4.67, "gap_at_face_eV": 1.37, "filled_surface_states_above_valence_top_eV": 1.13, "tensile_surface_stress_averaged_over_directions_N_per_m": 0.8, "outer_atoms_move_out_from_slab_middle_A": {"Te": 0.22}}, "structure": {"cell": {"a": 4.274, "c": 29.988}, "sites": [["Mg", "2a", 0, 0, 0], ["Mg", "4e", 0, 0, 0.1925], ["Mg", "4e", 0, 0, 0.4041], ["Te", "2c", 0, 0.5, 0.25], ["Se", "4f", 0, 0.5, 0.048], ["Se", "4f", 0, 0.5, 0.6441]], "relaxed_in": "r²SCAN+rVV10", "starting_structure": "a calculated one, made by putting other elements into a structure from the Materials Project or the Crystallography Open Database and relaxing it with the learned potential PET-OMat", "slab": {"atoms": 40, "thickness_A": 30.0, "surface_cell": {"a": 6.04, "b": 6.04, "gamma": 90.0}}}, "ground_state": {"method": "r²SCAN+rVV10", "program": "dft", "energy_above_hull_meV_per_atom": 30, "magnetic_order": "none"}, "notes_on_the_results": {"notes": ["Another cut of this face gives 0.84 J/m², as the mean of its two sides."]}, "run_times": {"this_property": ["The learned potential PET-OMat, first guess at the structure, which DFT may not use (10 atoms): 9 s on 4 vCPUs (AMD EPYC).", "The learned potential PET-OMat, screening and relaxations of candidate slabs, 4 runs (at most 128 atoms): from 38 s (1 face) to 7.7 min (14 faces) on 16 vCPUs (AMD EPYC), summing to 11 min.", "r²SCAN+rVV10 relaxation in a fixed cell, 2 runs (50 atoms, cell with vacuum, 4 steps): 1.7 min (4 k-points) and 2.1 min (3 k-points) on 4 vCPUs (Intel Xeon 6975P-C).", "r²SCAN+rVV10 single point, 4 runs: from 16 s (10 atoms, 48 k-points) to 81 s (50 atoms, 5 k-points, cell with vacuum) on 4 vCPUs, summing to 3.1 min.", "r²SCAN+rVV10 relaxation in a fixed cell, 6 runs (cell with vacuum): from 12 s (20 atoms, 9 k-points, 5 steps) to 78 s (80 atoms, 4 k-points, 5 steps) on 16 vCPUs (AMD EPYC), summing to 3.6 min.", "r²SCAN+rVV10 single point, 15 runs: from 13 s (20 atoms, 16 k-points, cell with vacuum) to 3.0 min (50 atoms, 52 k-points, cell with vacuum) on 16 vCPUs (AMD EPYC), summing to 14 min.", "r²SCAN+rVV10 single point, 5 runs: from 15 s (20 atoms, 4 k-points, cell with vacuum) to 40 s (20 atoms, 16 k-points, cell with vacuum) on 4 vCPUs (AMD EPYC), summing to 1.9 min.", "r²SCAN+rVV10 single point with band energies, 4 runs (cell with vacuum): from 46 s (40 atoms, 16 k-points, bands at 20 k-points) to 3.2 min (80 atoms, 5 k-points, bands at 15 k-points) on 16 vCPUs (AMD EPYC), summing to 6.8 min.", "r²SCAN+rVV10 single point with band energies, 2 runs (10 atoms, bands at 1 k-point): 7 s (25 k-points) and 10 s (49 k-points) on 4 vCPUs (AMD EPYC).", "HSE06 single point with band energies (10 atoms, 49 k-points, bands at 3 k-points): 36 s on 16 vCPUs (AMD EPYC).", "HSE06 single point, 4 runs (cell with vacuum): from 20 s (20 atoms, 4 k-points) to 2.4 min (50 atoms, 3 k-points) on 16 vCPUs (AMD EPYC), summing to 4.5 min.", "Together these used 11 vCPU-hours.", "These runs were for 6 cuts of its faces together."]}}